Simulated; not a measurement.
{"formula": "Sr2Y3Te6", "space_group": "C2/m", "property": "orbital make-up of the electronic states", "method": {"name": "r²SCAN+rVV10, with Löwdin's projections of the states", "program": "our DFT code", "known_error": "In our tests on 61 crystals, our DFT code and VASP agreed within 0.05 eV on a centre and 1 point on a share nine times in ten, but another choice of orbitals often changes a share by 10 to 60% of itself, and typically moves a centre by 0.1 eV, or by 0.3 for an early metal's d and 0.7 for a metal's p."}, "notes": ["Our DFT code projects the states on free atoms' orbitals, made orthogonal by Löwdin's method, and our own script averages over energy, so counts and shares are approximate.", "A shell's centre is the mean energy of the middle 80% of its filled states, over all its element's atoms, and its marks are the means around their 10% and 90% points. Its count includes its share of the bonds, so a formally empty shell has one too.", "Energies are from the Fermi level, and states are counted down to −17 eV. A shell may have gaps between its marks, so its centre is a mean and needn't be a level. Weight in a distant band can pull a mark far out, and the centre too.", "Densities of states are of both spins, and are converged to about 5%, except beside narrow peaks and in dips. Those at the Fermi level are averaged over about 0.1 eV, so beside a steep edge they take in its tail.", "The rest of the states lies in shells that aren't named, such as most elements' outer s, or in no orbital, as between the atoms. Most metals' empty p shells aren't projected on, so their neighbours' counts and shares take in part of that weight.", "The empty d shell of Sr is projected on for the shares, and not for the counts.", "The d shells of Sr and Y are wide enough to take in part of the neighbours' states, so their weight in the filled states and at the Fermi level can be too high.", "These states are calculated without spin–orbit coupling, which would split Te 5p."], "values": {"filled_shells": {"Y 4d": {"electrons_per_atom": 2.0, "centre_eV": null, "lower_mark_eV": null, "upper_mark_eV": -1.0}, "Te 5s": {"electrons_per_atom": 1.7, "centre_eV": -12.08, "lower_mark_eV": -12.4, "upper_mark_eV": -11.7}, "Te 5p": {"electrons_per_atom": 4.9, "centre_eV": -3.68, "lower_mark_eV": -4.8, "upper_mark_eV": -2.6}}, "states_at_the_fermi_level_per_eV_per_atom": 0.29, "mean_states_per_eV_per_atom_in_ranges_from_the_fermi_level": {"−1.5 to 0 eV": 0.061, "−0.3 to 0 eV": 0.22, "0 to 0.3 eV": 0.4, "0 to 1.5 eV": 0.57}, "shares_at_the_fermi_level_percent": {"Y 4d": 68, "Sr 4d": 17, "Te 5p": 8, "the rest": 6}, "states_at_the_fermi_level_per_eV_per_atom_of_its_element": {"Sr 4d": 0.28, "Y 4d": 0.73, "Te 5s": 0.002, "Te 5p": 0.043}}, "structure": {"cell": {"a": 7.628, "b": 13.218, "c": 7.985, "beta": 108.67}, "sites": [["Sr", "4g", 0, 0.1661, 0], ["Y", "2c", 0, 0, 0.5], ["Y", "4h", 0, 0.3316, 0.5], ["Te", "4i", 0.261, 0, 0.2684], ["Te", "8j", 0.2473, 0.1641, 0.7334]], "relaxed_in": "r²SCAN+rVV10", "starting_structure": "a calculated one from the Alexandria database"}, "ground_state": {"method": "r²SCAN+rVV10", "program": "our DFT code", "energy_above_hull_meV_per_atom": 13, "magnetic_order": "none"}, "notes_on_the_results": {"notes": ["Part of Y 4d lies far down, among the s bands, which pull its lower mark down to −9.8 eV, and can pull its centre too, which comes out at −3.93 eV, so neither is given as a value.", "Within 1.5 eV of the Fermi level the density of states, per eV and atom and averaged over about 0.1 eV, is highest (0.68) at the upper end of that range. Unaveraged, it is under 0.002, as in a gap or a very light band, from about −1.84 to −0.59 eV."]}, "run_times": {"this_property": ["Our DFT code, r²SCAN+rVV10 single point with density of states, 2 runs (11 atoms, 180 k-points, 1,089-point k-mesh for the density of states): 56 to 77 s each on 16 vCPUs (AMD EPYC).", "Of these, the runs added for the analysis of the shells (methods run: r²SCAN+rVV10) used 21 vCPU-minutes.", "Of these, the runs added for the analysis of the Fermi level (methods run: r²SCAN+rVV10) used 15 vCPU-minutes.", "A calculation may also rest on runs that weren't added for it."]}}